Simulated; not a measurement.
{"formula": "RbFeZrSe3", "space_group": "P2_1/m", "property": "effective masses", "method": {"name": "r²SCAN+rVV10 without spin–orbit coupling or phonons, as the bare bands' conductivity masses, averaged over each edge's carriers at 300 K", "program": "The DFT code and BoltzTraP2 26.3.1", "known_error": "We have no test on magnets or on bands as narrow as its holes', whose masses depend strongly on the functional, and whose real carriers often hop as small polarons."}, "notes": ["A carrier's mass is the harmonic mean over directions.", "The distance to the next band is the least at one k-point, among the states within 0.1 eV of the edge.", "The moments are held in their order, which a real crystal may have lost at 300 K. Another order, even of nearly the same energy, can halve or double a heavy mass.", "Values are capped at 50 mₑ. A heavier mass is only rough, and the interpolation's noise can make it far too light.", "The remaining notes are on the crystal's structure and ground state.", "r²SCAN's large moments can open a gap in a chalcogenide or pnictide of Fe, Co or Ni that is really a metal, as FeSe is, though a real gap may also be over twice as wide.", "r²SCAN+rVV10 can choose the wrong magnetic order, or give one to a crystal that really has none."], "caution": "Some of these results are doubtful; see the notes after them.", "values": {"electron_mass_mₑ": 0.94, "electron_masses_by_direction_mₑ": {"along b": 0.35, "along a": 3.6, "normal to the ab plane": 44}, "electron_density_of_states_mass_mₑ": 1.5, "effective_density_of_conduction_states_at_300_K_per_cm3": 4.6e+19, "distance_to_the_next_conduction_band_of_its_spin_eV": 0.12, "hole_mass_mₑ": 7.9, "hole_masses_by_direction_mₑ": {"along b": 4.8, "at 2° from a": 6.2, "at 2° from the normal to the ab plane": "over 50"}, "hole_density_of_states_mass_mₑ": 5.3, "effective_density_of_valence_states_at_300_K_per_cm3": 3.1e+20, "distance_to_the_next_valence_band_of_its_spin_eV": 0.0}, "structure": {"cell": {"a": 8.993, "b": 3.887, "c": 9.778, "beta": 114.09}, "sites": [["Rb", "2e", 0.2347, 0.25, 0.2534], ["Fe", "2e", 0.095, 0.25, 0.6156], ["Zr", "2e", 0.6944, 0.25, 0.1594], ["Se", "2e", 0.1115, 0.25, 0.8691], ["Se", "2e", 0.5246, 0.25, 0.8507], ["Se", "2e", 0.7928, 0.25, 0.4642]], "relaxed_in": "r²SCAN+rVV10", "starting_structure": "a calculated one from the Alexandria database"}, "ground_state": {"method": "r²SCAN+rVV10", "program": "dft", "energy_above_hull_meV_per_atom": 0, "magnetic_order": "antiferromagnetic"}, "notes_on_the_results": {"notes": ["Holes: 4.81 mₑ along b, 6.24 at 2° from a and 89 at 2° from the normal to the ab plane, with a harmonic mean of 7.90. Their density-of-states mass, with all bands and valleys, is 5.30 mₑ. At the edge's own wavevector, the next band of its spin lies 0.07 eV lower. Among the states within 0.1 eV of the edge, that vertical distance falls to zero.", "HSE06 puts a band edge in another valley, so the masses may differ from these.", "The gap of these bands, 0.28 eV, is well under HSE06's, 0.92, but HSE06 can overstate the gaps of such compounds, so either may be the nearer.", "The real crystal may be a metal, without these band edges.", "The magnetic cell is twice as large as the crystal's primitive cell. That folds the bands, so the next band can be the same one, brought from another wavevector."]}, "run_times": {"this_property": ["r²SCAN+rVV10 single point with band energies, 6 runs (24 atoms, 80 k-points, spin-polarised): from 1.7 min (bands at 30 k-points) to 4.5 min (bands at 320 k-points) on 16 vCPUs, summing to 17 min.", "BoltzTraP2, band interpolation and Boltzmann transport (24 atoms, 14 bands, 530 irreducible k-points): 15 s on 4 vCPUs (AMD EPYC).", "Together these used 4.7 vCPU-hours."]}}